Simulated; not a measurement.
{"formula": "Ca2SiO4", "space_group": "P2_1/c", "property": "surface energy and band edges", "of": {"face": "(0 0 1)", "termination": "O, with 2 Ca at 0.66 Å beneath it as cut"}, "method": {"name": "r²SCAN on a slab, with HSE06 for the band edges that are marked so", "program": "dft", "known_error": "In our tests on ten faces, ionisation energies were on average 0.4 eV off in HSE06 and 0.8 in r²SCAN, and up to 1.1 and 1.7 too low (MgO), and seven faces' affinities 0.3 and 0.4 eV off on average, and up to 0.9 and 1.2; the surface energy is untested."}, "notes": ["The band edges are the crystal's own, and leave out the face's states in the gap.", "The cut breaks 17.0 Ca–O (2.29 to 2.59 Å) bonds per nm², for the two new faces together.", "The slab is bare and stoichiometric. A learned potential (PET-OMat) chose its cut and starting positions, from which r²SCAN relaxed it, with its middle held. A reconstruction may have been missed.", "The remaining notes are on the crystal's structure and ground state.", "A crystal with this formula and space group has been made, but this one began from another, predicted structure, and needn't have the same arrangement of atoms.", "The gap in r²SCAN is typically 20 to 30% too narrow, by our tests."], "caution": "Some of these results are doubtful; see the notes after them.", "structure": {"cell": {"a": 5.721, "b": 8.221, "c": 9.109, "beta": 118.4}, "sites": [["Ca", "4e", 0.0832, 0.1573, 0.3729], ["Ca", "4e", 0.3524, 0.0124, 0.1357], ["Si", "4e", 0.2573, 0.694, 0.9625], ["O", "4e", 0.0152, 0.6802, 0.4344], ["O", "4e", 0.1691, 0.6037, 0.7863], ["O", "4e", 0.2877, 0.5611, 0.1034], ["O", "4e", 0.4759, 0.1936, 0.9771]], "relaxed_in": "r²SCAN", "starting_structure": "a calculated one from the Materials Project", "slab": {"atoms": 84, "thickness_A": 24.0, "surface_cell": {"a": 5.72, "b": 8.22, "gamma": 90.0}}}, "values": {"surface_energy_J_per_m2": 1.05, "ionisation_energy_eV": 6.16, "electron_affinity_eV": 0.7, "ionisation_energy_hse06_eV": 6.93, "electron_affinity_hse06_eV": 0.42, "gap_at_face_eV": 3.88, "filled_surface_states_above_valence_top_eV": 0.88, "empty_surface_states_below_conduction_bottom_eV": 0.7, "tensile_surface_stress_averaged_over_directions_N_per_m": 0.0, "outer_atoms_move_out_from_slab_middle_A": {"O": 0.02}}, "ground_state": {"method": "r²SCAN", "program": "dft", "energy_above_hull_meV_per_atom": 7, "magnetic_order": "none"}, "notes_on_the_results": {"notes": ["The lowest of the face's empty states lies only 1.39 eV under the vacuum level, and so may reach well outside the face.", "The remaining notes are on the crystal's structure and ground state.", "The crystal lies 7 meV per atom above another structure of this formula, a measured one (COD 9014595) in space group Pnma."]}, "run_times": {"this_property": ["The learned potential PET-OMat, first guess at the structure, which DFT may not use (28 atoms): 10 s on 4 vCPUs (AMD EPYC).", "The learned potential PET-OMat, screening and relaxations of candidate slabs, 3 runs (at most 128 atoms): from 2.6 min (1 face) to 18 min (13 faces) on 16 vCPUs (AMD EPYC), summing to 24 min.", "r²SCAN relaxation in a fixed cell, 6 runs (6 k-points, cell with vacuum): from 20 s (56 atoms, 6 steps) to 1.7 min (84 atoms, 5 steps) on 16 vCPUs, summing to 5.0 min.", "r²SCAN single point, 9 runs (cell with vacuum): from 13 s (56 atoms, 6 k-points) to 68 s (84 atoms, 12 k-points) on 16 vCPUs, summing to 5.0 min.", "r²SCAN single point, 3 runs (28 atoms): from 21 s (36 k-points) to 29 s (40 k-points) on 4 vCPUs (Intel Xeon), summing to 72 s.", "r²SCAN single point with band energies, 3 runs (84 atoms, cell with vacuum): from 1.8 min (8 k-points, bands at 22 k-points) to 3.0 min (12 k-points, bands at 22 k-points) on 16 vCPUs, summing to 7.7 min.", "r²SCAN single point with band energies, 2 runs (28 atoms, bands at 1 k-point): 12 s (16 k-points) and 15 s (24 k-points) on 4 vCPUs (Intel Xeon).", "HSE06 single point with band energies (28 atoms, 16 k-points, bands at 1 k-point): 16 s on 16 vCPUs (AMD EPYC).", "HSE06 single point, 3 runs (56 atoms, 6 k-points, cell with vacuum): 2.2 to 3.3 min each on 16 vCPUs (Intel Xeon), summing to 7.9 min.", "Together these used 13 vCPU-hours.", "These runs were for 3 cuts of its faces together."]}}